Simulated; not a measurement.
{"formula": "Sc3ZrPt4", "space_group": "I4/mmm", "property": "orbital make-up of the electronic states", "method": {"name": "r²SCAN, with Löwdin's projections of the states", "program": "our DFT code", "known_error": "In our tests on 61 crystals, our DFT code and VASP agreed within 0.05 eV on a centre and 1 point on a share nine times in ten, but another choice of orbitals often changes a share by 10 to 60% of itself, and typically moves a centre by 0.1 eV, or by 0.3 for an early metal's d and 0.7 for a metal's p."}, "notes": ["Our DFT code projects the states on free atoms' orbitals, made orthogonal by Löwdin's method, and our own script averages over energy, so counts and shares are approximate.", "A shell's centre is the mean energy of the middle 80% of its filled states, over all its element's atoms, and its marks are the means around their 10% and 90% points. Its count includes its share of the bonds, so a formally empty shell has one too.", "Energies are from the Fermi level, and states are counted down to −12 eV, or −17 for Sc 3d and Zr 4d. A shell may have gaps between its marks, so its centre is a mean and needn't be a level. Weight in a distant band can pull a mark far out, and the centre too.", "Densities of states are of both spins, and are converged to about 5%, except beside narrow peaks and in dips. Those at the Fermi level are averaged over about 0.1 eV, so beside a steep edge they take in its tail.", "The rest of the states lies in shells that aren't named, such as most elements' outer s, or in no orbital, as between the atoms. Most metals' empty p shells aren't projected on, so their neighbours' counts and shares take in part of that weight.", "The d shell of Sc is wide enough to take in part of the neighbours' states, so its weight in the filled states and at the Fermi level can be too high.", "These states are calculated without spin–orbit coupling, which would split Pt 5d."], "values": {"filled_shells": {"Sc 3d": {"electrons_per_atom": 1.8, "centre_eV": -3.08, "lower_mark_eV": -5.4, "upper_mark_eV": -0.4}, "Zr 4d": {"electrons_per_atom": 3.0, "centre_eV": -3.32, "lower_mark_eV": -5.6, "upper_mark_eV": -0.4}, "Pt 5d": {"electrons_per_atom": 9.0, "centre_eV": -3.91, "lower_mark_eV": -5.1, "upper_mark_eV": -2.3}}, "states_at_the_fermi_level_per_eV_per_atom": 0.69, "mean_states_per_eV_per_atom_in_ranges_from_the_fermi_level": {"−1.5 to 0 eV": 0.46, "−0.3 to 0 eV": 0.61, "0 to 0.3 eV": 0.77, "0 to 1.5 eV": 1.16}, "shares_at_the_fermi_level_percent": {"Sc 3d": 35, "Pt 5d": 21, "Zr 4d": 20, "the rest": 25}, "states_at_the_fermi_level_per_eV_per_atom_of_its_element": {"Sc 3d": 0.64, "Zr 4d": 1.08, "Pt 5d": 0.29}}, "structure": {"cell": {"a": 4.677, "c": 13.18}, "sites": [["Sc", "2a", 0, 0, 0], ["Sc", "4e", 0, 0, 0.2486], ["Zr", "2b", 0, 0, 0.5], ["Pt", "8g", 0, 0.5, 0.1239]], "relaxed_in": "r²SCAN", "starting_structure": "a calculated one from the Alexandria database"}, "ground_state": {"method": "r²SCAN", "program": "our DFT code", "energy_above_hull_meV_per_atom": 72, "magnetic_order": "none"}, "notes_on_the_results": {"notes": ["Within 1.5 eV of the Fermi level the density of states, per eV and atom and averaged over about 0.1 eV, is highest (1.64) at +1.40 eV. Within 1.5 eV of the Fermi level it is lowest (0.29) at −1.35 eV."]}, "run_times": {"this_property": ["Our DFT code, r²SCAN single point with density of states (8 atoms, 8×8×8 k-mesh, 15×15×15 k-mesh for the density of states): 16 s on 16 vCPUs (AMD EPYC)."]}}